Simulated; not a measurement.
{"material": "amorphous As₄₁Te₅₉", "family": "selector and phase-change alloys", "design": {"base": "Te", "second": "As", "second_percent": 41, "third": null, "third_percent": 0, "fourth": null, "fourth_percent": 0}, "nominal_atomic_percent": {"As": 41.0, "Te": 59.0}, "method": "One cell of this glass, which learned potentials quenched from the melt and DFT then relaxed. One cell's values scatter about the glass's. The melts were cooled under a load, which was chosen to bring six trial glasses near their measured densities. So fast a quench leaves more disorder than a real glass has, and the composition may really crystallise or unmix. VASP then calculated the cells in r²SCAN+rVV10 at one k-point, without spin. A cell counts as relaxed if no force is over 0.15 eV/Å. A learned potential proposes how the ions follow a strain or a field, and directions in which it slides are pinned. That can leave one cell's modulus a fifth too high. The moduli are Voigt's averages, an upper bound. Neighbours are counted within 0.4 Å of the sum of their covalent radii but not across four-membered rings, and their means are over the atoms. The mean bond length averages each kind of bond's median. The formation energy is from the elements' crystals and molecules, whose runs had their own cutoff and k-meshes, with no correction. The electrons' responses are plain r²SCAN's. The spectrum is of independent electrons on a finer mesh, with the empty bands raised by HSE06's shift. Tauc's line is fitted where α is 100,000 to 400,000 per cm. The index is at 1550 nm, from that spectrum alone. The index leaves out the defects' absorption, below the Tauc gap or under 0.25 eV in r²SCAN. A nearly gapless cell's index can be a fifth from the others'.", "check_against_measurements": {"summary": "Against measurements on chalcogenide films and glasses, this method's mean error, and its root-mean-square error in a change, were: density 3% low and 4% (32 cases, and 1 with no value); Young's modulus 14% low and 20% (32 cases); index 7% high and 11% (18 cases); dielectric constant κ 4% high and 24% (8 cases, and 2 with no value); Tauc gap 22% low and 29% (27 cases). Over amorphous materials of all sorts, they were 1% high and 2% for 50 bond lengths, and 1% high and 13% for 53 coordination numbers. Between like materials the Tauc gap did no better than predicting no change. There were too few cases to judge dielectric constant κ. No formation energy or thermal conductivity was compared.", "properties": {"density": {"bar": "met", "least_change_taken_as_resolved": "10%"}, "Young's modulus": {"bar": "missed, with an error in a change of 20%, against a bar of 13% and 44% for predicting no change", "least_change_taken_as_resolved": "22%"}, "refractive index": {"bar": "missed, with an error in a change of 11%, against a bar of 3.5% and 22% for predicting no change", "least_change_taken_as_resolved": "13%"}, "mean bond length": {"bar": "missed, with an error in a change of 2.7% among films, against a bar of 2% and 22% for predicting no change", "least_change_taken_as_resolved": "4%"}, "mean coordination number": {"bar": "missed, with an error in a change of 13% (15% among films), against a bar of 10% and 69% for predicting no change", "least_change_taken_as_resolved": "17%"}}, "failed": {"Tauc gap, between like materials": "an error in a change of 29%, against a bar of 9% and 24% for predicting no change"}}, "atoms_in_the_cell": {"As": 40, "Te": 58}, "density_g_per_cm3": 5.374, "youngs_modulus_gpa": 21.083, "mean_coordination": 2.551, "mean_bond_length_angstrom": 2.665, "formation_energy_ev_per_atom": 0.114, "bulk_modulus_gpa": 15.89, "shear_modulus_gpa": 8.243, "failures": [], "structure_from_the_learned_potential": {"cubic_cell_side_angstrom": 14.533, "positions_angstrom": {"As": [[3.155, 12.806, 9.435], [11.836, 9.903, 3.325], [3.387, 11.148, 11.253], [3.983, 4.007, 4.79], [11.373, 4.655, 13.556], [13.193, 11.979, 3.398], [10.229, 10.405, 5.088], [6.505, 9.841, 4.922], [4.474, 3.903, 11.689], [1.537, 1.212, 14.416], [11.035, 4.743, 9.758], [3.445, 2.794, 2.698], [6.297, 5.571, 11.826], [13.012, 13.533, 12.973], [11.792, 0.759, 3.747], [5.542, 9.527, 8.406], [2.199, 10.969, 2.032], [13.046, 7.947, 4.15], [13.27, 6.227, 13.26], [14.127, 10.444, 7.551], [2.765, 5.629, 11.146], [10.193, 5.942, 0.754], [10.866, 7.142, 9.014], [5.047, 0.947, 2.243], [4.099, 4.737, 1.281], [3.599, 3.29, 13.887], [7.395, 1.657, 2.795], [0.421, 2.648, 11.283], [5.569, 12.772, 6.854], [10.351, 13.096, 1.466], [7.16, 10.896, 7.103], [9.838, 5.459, 11.815], [14.206, 2.652, 13.672], [0.167, 10.001, 0.9], [9.702, 3.984, 4.531], [6.495, 4.297, 1.303], [7.589, 5.803, 7.297], [7.625, 11.721, 13.497], [3.897, 2.235, 6.587], [7.393, 5.762, 14.072]], "Te": [[10.579, 8.472, 0.134], [11.448, 10.314, 7.426], [0.544, 8.568, 5.812], [12.113, 5.125, 2.437], [6.129, 0.112, 9.824], [0.499, 13.012, 9.483], [7.132, 3.227, 4.878], [10.192, 3.053, 2.117], [11.561, 11.73, 14.131], [14.255, 6.466, 7.574], [8.318, 14.068, 4.096], [4.075, 8.285, 0.145], [0.573, 10.93, 11.483], [6.903, 8.068, 1.112], [12.262, 13.268, 5.468], [0.85, 4.891, 14.269], [1.702, 5.255, 4.385], [2.537, 0.218, 5.574], [7.455, 0.114, 6.658], [9.147, 0.34, 14.51], [14.142, 3.652, 5.187], [11.079, 2.157, 5.875], [4.924, 11.941, 4.457], [8.84, 3.669, 8.256], [8.459, 11.235, 1.589], [5.59, 12.158, 0.533], [9.589, 10.347, 11.028], [3.465, 8.847, 2.849], [8.288, 7.61, 9.084], [6.304, 11.922, 10.708], [14.326, 13.925, 0.773], [10.061, 13.452, 8.618], [8.197, 3.458, 12.435], [4.396, 7.671, 11.541], [11.823, 12.162, 10.347], [12.963, 1.517, 10.015], [11.538, 8.575, 12.083], [0.392, 0.719, 7.366], [6.853, 6.111, 3.175], [2.069, 0.547, 11.947], [11.346, 6.642, 6.451], [3.301, 5.717, 8.525], [14.373, 8.672, 9.548], [11.287, 0.989, 12.581], [5.048, 8.034, 6.232], [9.237, 7.97, 4.979], [5.412, 1.363, 14.206], [3.199, 12.466, 13.534], [7.161, 9.304, 12.476], [3.181, 10.649, 7.918], [1.053, 11.466, 4.375], [1.97, 3.037, 8.231], [1.358, 8.618, 13.569], [13.634, 5.464, 10.807], [14.497, 7.638, 1.998], [5.899, 4.303, 8.622], [14.174, 1.724, 3.066], [8.794, 0.542, 10.528]]}}, "structure_relaxed_by_dft": {"cubic_cell_side_angstrom": 14.756, "positions_angstrom": {"As": [[3.367, 12.763, 9.788], [12.12, 9.709, 3.396], [3.189, 11.39, 11.854], [3.838, 4.207, 5.021], [11.487, 4.76, 13.759], [13.061, 12.013, 3.276], [10.142, 9.876, 4.856], [6.457, 9.854, 5.004], [4.68, 4.014, 12.13], [1.36, 1.436, 14.59], [11.07, 4.642, 9.963], [3.411, 3.083, 2.873], [6.392, 5.791, 12.196], [13.431, 13.859, 12.998], [11.799, 0.641, 3.837], [5.749, 9.495, 8.564], [1.919, 11.225, 1.864], [13.669, 8.087, 4.438], [13.401, 6.343, 13.341], [13.253, 10.802, 8.011], [2.893, 5.644, 11.421], [10.49, 6.114, 0.824], [10.997, 7.027, 9.151], [5.039, 1.211, 2.642], [4.14, 4.974, 1.404], [3.593, 3.494, 14.282], [7.467, 1.796, 2.888], [0.342, 3.198, 11.304], [5.644, 12.832, 6.972], [10.776, 13.476, 1.07], [7.243, 10.936, 7.138], [9.904, 5.544, 12.011], [14.337, 2.93, 13.682], [14.614, 9.98, 1.032], [10.003, 3.935, 4.859], [6.559, 4.558, 1.469], [7.647, 5.539, 7.486], [7.888, 12.043, 13.113], [4.034, 2.239, 6.606], [7.536, 5.933, 14.395]], "Te": [[10.805, 8.625, 0.081], [10.69, 10.222, 7.372], [0.757, 9.292, 5.882], [12.544, 5.187, 2.3], [6.445, 0.14, 10.076], [0.785, 12.926, 9.184], [7.415, 3.418, 4.937], [10.512, 3.225, 2.383], [11.792, 12.033, 13.871], [0.47, 7.03, 7.674], [8.296, 14.313, 4.088], [4.062, 8.7, 0.147], [0.562, 11.317, 12.039], [6.794, 8.392, 1.031], [12.155, 13.222, 5.397], [0.866, 5.116, 14.363], [1.388, 5.163, 4.969], [2.642, 0.258, 5.577], [7.512, 0.0, 6.72], [9.55, 0.585, 14.494], [14.145, 3.279, 5.626], [11.126, 1.8, 6.088], [4.903, 11.936, 4.587], [9.129, 3.523, 8.468], [8.809, 11.67, 1.465], [6.431, 12.736, 0.455], [9.639, 10.245, 11.015], [3.402, 9.331, 2.849], [8.421, 7.474, 9.089], [6.431, 12.201, 10.835], [14.439, 14.285, 0.627], [9.926, 13.37, 8.371], [8.222, 3.638, 12.778], [4.352, 7.79, 11.77], [12.011, 12.046, 10.058], [13.435, 1.666, 10.0], [11.66, 8.612, 12.191], [0.561, 0.546, 7.572], [6.774, 6.571, 3.181], [2.281, 0.52, 12.324], [11.921, 6.674, 6.669], [3.609, 5.492, 8.798], [14.233, 8.862, 9.58], [11.698, 1.091, 12.512], [5.106, 8.033, 6.44], [9.797, 7.217, 4.948], [5.266, 1.46, 0.045], [3.577, 13.223, 13.697], [7.317, 9.499, 12.6], [3.387, 10.63, 8.256], [0.781, 11.922, 4.159], [2.26, 2.899, 8.482], [1.044, 9.028, 13.65], [13.971, 5.623, 10.904], [0.113, 7.61, 2.118], [6.102, 4.107, 9.045], [14.238, 1.646, 3.349], [9.208, 0.282, 10.559]]}}, "run_times": ["melt and quench on a learned NEP in LAMMPS, and an anneal on PET-MAD-S 1.6, 6 runs (98 to 102 atoms): 855 to 1,251 s each on 4 vCPUs (AMD EPYC, Intel Xeon).", "r²SCAN+rVV10 relaxation in VASP, 6 runs (98 to 102 atoms): 991 to 1,653 s each on 16 vCPUs (AMD EPYC, Intel Xeon).", "r²SCAN response to a field in VASP, with no result, 3 runs: 79 to 4,551 s each on 16 vCPUs (AMD EPYC, Intel Xeon).", "r²SCAN+rVV10 elastic constants in VASP, 6 runs (98 to 102 atoms): 1,029 to 1,365 s each on 16 vCPUs (AMD EPYC, Intel Xeon).", "HSE06 levels in VASP, 4 runs (98 to 102 atoms): 113 to 462 s each on 16 vCPUs (AMD EPYC).", "r²SCAN optical spectrum in VASP, 4 runs (98 to 102 atoms): 667 to 1,013 s each on 16 vCPUs (AMD EPYC).", "r²SCAN response to a field in VASP (98 atoms): 7,473 s on 16 vCPUs (AMD EPYC)."]}